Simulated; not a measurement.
{"formula": "YRhB4", "space_group": "Pbam", "property": "surface energy and work function", "of": {"face": "(0 4 1)", "termination": "2 B, with B at 0.12 Å beneath it as cut"}, "method": {"name": "r²SCAN on a slab", "program": "dft", "known_error": "In our r²SCAN tests, work functions were 0.2 eV too low on average and up to 0.7 (37 faces of 16 crystals), and five elements' mean surface energies within 21% of measurement; compounds' are untested."}, "notes": ["The surface stress is rough: in our test on one face of a metal, it went from 0.8 to 1.9 N/m with the mesh and the thickness.", "The cut breaks 25.7 Y–B (2.63 to 2.77 Å), 18.3 Rh–B (2.25 to 2.42 Å), 7.3 B–B (1.76 to 1.85 Å), 7.3 Y–Rh (2.97 to 3.12 Å), 3.7 Y–Y (3.56 Å) and 1.8 Rh–Rh (2.76 Å) bonds per nm², for the two new faces together.", "The slab is bare and stoichiometric. A learned potential (PET-OMat) chose its cut and starting positions, from which r²SCAN relaxed it. A reconstruction may have been missed, and no other thickness was tried.", "The remaining notes are on the crystal's structure and ground state.", "A real form can lie above another if it is made at high pressure or temperature. DFT can also misrank two forms, as r²SCAN puts rutile above anatase, and hcp Co above bcc."], "values": {"surface_energy_J_per_m2": 1.92, "work_function_eV": 4.03, "tensile_surface_stress_averaged_over_directions_N_per_m": 2.4, "outer_atoms_move_out_from_slab_middle_A": {"B": -0.16}}, "structure": {"cell": {"a": 5.954, "b": 11.547, "c": 3.557}, "sites": [["Y", "4g", 0.131, 0.1489, 0], ["Rh", "4g", 0.142, 0.4057, 0], ["B", "4h", 0.0224, 0.6922, 0.5], ["B", "4h", 0.112, 0.5467, 0.5], ["B", "4h", 0.1368, 0.9692, 0.5], ["B", "4h", 0.2109, 0.8132, 0.5]], "relaxed_in": "r²SCAN", "starting_structure": "a calculated one from the Materials Project", "slab": {"atoms": 120, "thickness_A": 11.2, "surface_cell": {"a": 5.95, "b": 18.33, "gamma": 90.0}}}, "ground_state": {"method": "r²SCAN", "program": "dft", "energy_above_hull_meV_per_atom": 7, "magnetic_order": "none"}, "notes_on_the_results": {"notes": ["The remaining notes are on the crystal's structure and ground state.", "The crystal lies 7 meV per atom above another structure of this formula, one built by analogy with a form of YNiB₄, in space group I4/mmm."]}, "run_times": {"this_property": ["The learned potential PET-OMat, first guess at the structure, which DFT may not use (24 atoms): 13 s on 4 vCPUs (AMD EPYC).", "The learned potential PET-OMat, screening and relaxations of candidate slabs, 4 runs: from 51 s (at most 112 atoms, 1 face) to 4.6 min (at most 112 atoms, 12 faces) on 16 vCPUs, summing to 11 min.", "r²SCAN relaxation in a fixed cell, 3 runs (cell with vacuum): from 29 s (24 atoms, 77 k-points, 8 steps) to 1.8 min (120 atoms, 14 k-points, 6 steps) on 16 vCPUs (AMD EPYC), summing to 3.0 min.", "r²SCAN single point, 6 runs: from 20 s (24 atoms, 880 k-points) to 99 s (120 atoms, 30 k-points, cell with vacuum) on 16 vCPUs (AMD EPYC), summing to 4.7 min.", "Together these used 5.0 vCPU-hours.", "These runs were for 3 cuts of its faces together."]}}